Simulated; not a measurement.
{"formula": "ZrCu2Zn9", "space_group": "I4_1/amd", "property": "Bader charges", "method": {"name": "r²SCAN, with Bader's analysis of the density", "program": "our DFT code", "known_error": "In our tests on over 100 crystals, our DFT code's and VASP's mean charges of an element differed by 0.01 e in the median, and by about 0.3 e at most, in perchlorates, where our DFT code's match a calculation with all the electrons."}, "notes": ["Sites are numbered by element in the order of the structure's list, and are given only where an element's atoms differ by 0.05 e or more.", "A Bader charge is not an oxidation state: in a salt it's usually smaller, and in an alloy it also counts how the atoms share the space.", "Our own script averages the atoms' charges, and gives any maximum of the density on a bond between two like atoms of a non-metal or metalloid to those atoms.", "Electrons between the atoms, as in an electride, count as an atom's unless the density has a maximum there."], "values": {"mean_charges_e": {"Zr": 1.51, "Cu": -0.33, "Zn": -0.09}, "charges_of_unlike_sites_e": {"Zn1": 0.11, "Zn2": -0.12}, "mean_basin_volumes_Å3": {"Zr": 17.1, "Cu": 13.2, "Zn": 14.0}}, "structure": {"origin_choice": 2, "cell": {"a": 10.204, "c": 6.521}, "sites": [["Zr", "4a", 0, 0.75, 0.125], ["Cu", "8d", 0, 0, 0.5], ["Zn", "4b", 0, 0.25, 0.375], ["Zn", "32i", 0.1205, 0.0478, 0.1771]], "relaxed_in": "r²SCAN", "starting_structure": "a calculated one from the Alexandria database"}, "ground_state": {"method": "r²SCAN", "program": "our DFT code", "energy_above_hull_meV_per_atom": 12, "magnetic_order": "none"}, "run_times": {"this_property": ["Our DFT code, r²SCAN single point with Bader charges (24 atoms, 256 k-points): 76 s on 16 vCPUs (Intel Xeon)."]}}